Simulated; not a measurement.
{"formula": "BaWO4", "space_group": "I4_1/a", "property": "the gap in a hybrid whose exact exchange follows the crystal's screening at every distance", "method": {"name": "a range-separated dielectric-dependent hybrid, starting from the crystal as relaxed in r²SCAN", "program": "dft", "run_in": "DD-RSH-CAM with spin–orbit coupling", "in_general": "DD-RSH-CAM (Chen et al., 2018, Phys. Rev. Materials 2, 073803) has full exact exchange at short range, and at long range a share 1/ε∞, by r²SCAN. Elements beyond Ni bring spin–orbit coupling, except beside some lanthanides. Zero-point motion is omitted. On 37 semiconductors without O or Cu, at measured cells, its mean error was 0.16 eV, and plain HSE06's 0.22. Many oxides' gaps are 0.5 to 1 eV too wide. The DFT code gives the permittivity, the screening and the levels. Our own scripts fit the range, and find the band edges, taking levels between the k-mesh's points from a like hybrid of shorter range.", "caveats": ["Where a band edge is made of d levels whose shell isn't full, DD-RSH-CAM's gap can be far too wide: by 1 to 3 eV in the monoxides from MnO to NiO (Liu et al., 2020, J. Phys.: Condens. Matter 32, 015502). In our tests it is 0.7 eV too wide in TiO₂, whose shell is empty, and in LiCoO₂, whose cobalt has no moment, it is 6.5 eV where HSE06 gives 4.2."]}, "notes": ["The DFT code calculated the crystal as relaxed in r²SCAN, with no atom moved, and made its orbitals self-consistent in the dielectric-dependent hybrid DD-RSH-CAM. Here its share of exact exchange falls from 100% at short range to 30.6% at long range, and the rest is PBE's. The share is half way down when two electrons are 0.35 Å apart.", "Where a band edge is made of d levels whose shell isn't full, DD-RSH-CAM's gap can be far too wide: by 1 to 3 eV in the monoxides from MnO to NiO (Liu et al., 2020, J. Phys.: Condens. Matter 32, 015502). In our tests it is 0.7 eV too wide in TiO₂, whose shell is empty, and in LiCoO₂, whose cobalt has no moment, it is 6.5 eV where HSE06 gives 4.2."], "values": {"band_gap_by_DD-RSH-CAM_in_eV": 8.22, "excess_of_the_least_direct_gap_over_the_band_gap_by_DD-RSH-CAM_in_eV": 0.07, "electronic_permittivity_by_r²SCAN": 3.27, "inverse_range_of_the_screening_in_Å⁻¹": 1.36}, "structure": {"origin_choice": 2, "cell": {"a": 5.644, "c": 12.687}, "sites": [["Ba", "4a", 0, 0.25, 0.125], ["W", "4b", 0, 0.25, 0.625], ["O", "16f", 0.125, 0.0196, 0.7036]], "relaxed_in": "r²SCAN", "starting_structure": "a calculated one from the Materials Project"}, "notes_on_the_results": {"notes": ["The share at long range is the inverse of the electronic permittivity, which by perturbation theory in r²SCAN is 3.27, the mean of the principal values 3.27, 3.27 and 3.27.", "The inverse range, μ = 1.36 Å⁻¹, is fitted to the screening, as calculated at 840 wavevectors in the random-phase approximation on r²SCAN's bands.", "Band gap in DD-RSH-CAM, with spin–orbit coupling: 8.22 eV, indirect, from Γ to the zone-boundary point k = (0, 0, 1). The least direct gap is 8.29 eV, at Γ. Without the coupling the band gap is 8.26 eV. Here k is in the reciprocal axes of the conventional cell."]}, "run_times": {"this_calculation": ["r²SCAN DFPT permittivity and Born charges with their ground state (12 atoms, 4×4×4 k-mesh): 54 s on 16 vCPUs (Intel Xeon).", "RPA@r²SCAN dielectric matrix at one q-point with its ground state (12 atoms, 4 k-points, 843 empty bands, 150 eV screening cutoff): 19 s on 16 vCPUs (Intel Xeon).", "DD-RSH-CAM single point (12 atoms, 32 k-points): 18 s on 16 vCPUs (AMD EPYC).", "DD-RSH-CAM's screened stand-in single point with band energies (12 atoms, 32 k-points, bands at 5 k-points): 61 s on 16 vCPUs (Intel Xeon).", "r²SCAN+SOC single point with band energies (12 atoms, 32 k-points, with a search for the band edges over many further k-points): 49 s on 16 vCPUs (AMD EPYC).", "DD-RSH-CAM+SOC single point (12 atoms, 32 k-points): 1.7 min on 16 vCPUs (Intel Xeon).", "Together these used 81 vCPU-minutes."]}}